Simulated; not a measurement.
{"formula": "BaPt2S3", "space_group": "P4_12_12", "property": "Seebeck coefficient against doping and temperature", "of": {"carriers": "electrons"}, "method": {"name": "Boltzmann equation at a constant relaxation time, on r²SCAN's bands with spin–orbit coupling", "program": "The DFT code and BoltzTraP2 26.3.1", "known_error": "In our only tests with gaps over 1 eV in r²SCAN, on three oxides and TiCoSb, whose gaps reach 2.2 eV, it fell short of all 14 measured coefficients, typically by a third. Our checks add no k-points between the lines that a note describes, so a value can occasionally be off by several times what they show, above all where many bands cross near an edge, as in a supercell."}, "notes": ["Each mass is that of one parabolic band with as many electrons and the same conductivity or Seebeck coefficient. Those are of the electrons alone, and count the undoped crystal's own among them.", "The values without an axis are for grains of all orientations side by side.", "While one sign of carrier conducts, the coefficient depends on how the relaxation time changes with energy, and not on its length. The second set of values has scattering in proportion to the density of states, which in doped crystals missed measurements by more, nearly always falling short, and sometimes had the wrong sign.", "The highest power factor is sought among the dopings of 10¹⁷ to 10²¹ per cm³ that give the coefficient the carriers' own sign, and leave the Fermi level within 0.5 eV of the gap.", "Doping only moves the Fermi level in the static crystal's bands, which is crude at 10²¹ per cm³. Phonon drag and polarons are left out, and whether the crystal can be so doped or so heated isn't calculated.", "The remaining notes are on the crystal's structure and ground state.", "The gap in r²SCAN is typically 20 to 30% too narrow, by our tests."], "caution": "Some of these results are doubtful; see the notes after them.", "values": {"net_doping_per_cm3": [1e+18, 1e+19, 1e+20, 1e+21], "seebeck_coefficient_microvolt_per_K": {"300 K": [-662, -464, -266, -85], "600 K": [-722, -524, -326, -129], "900 K": [-710, -552, -354, -154]}, "seebeck_coefficient_with_scattering_by_density_of_states_microvolt_per_K": {"300 K": [-638, -440, -247, -73], "600 K": [-709, -510, -313, -121], "900 K": [-664, -544, -347, -150]}, "seebeck_coefficient_by_axis_microvolt_per_K": {"a": {"300 K": [-663, -464, -268, -93], "600 K": [-733, -535, -337, -144], "900 K": [-704, -566, -368, -170]}, "c": {"300 K": [-661, -463, -265, -75], "600 K": [-709, -511, -312, -108], "900 K": [-718, -532, -333, -128]}}, "conductivity_over_relaxation_time_1e18_per_ohm_m_s": {"300 K": [0.024, 0.24, 2.4, 22], "600 K": [0.022, 0.22, 2.2, 20], "900 K": [0.021, 0.2, 2.0, 18]}, "conductivity_over_relaxation_time_by_axis_1e18_per_ohm_m_s": {"a": {"300 K": [0.019, 0.19, 1.9, 18], "600 K": [0.018, 0.18, 1.8, 17], "900 K": [0.018, 0.17, 1.7, 17]}, "c": {"300 K": [0.035, 0.35, 3.5, 31], "600 K": [0.03, 0.3, 3.0, 26], "900 K": [0.026, 0.25, 2.5, 21]}}, "undoped_seebeck_coefficient_microvolt_per_K": {"600 K": -258, "900 K": -222}, "undoped_seebeck_coefficient_with_scattering_by_density_of_states_microvolt_per_K": {"600 K": 401, "900 K": 60}, "undoped_seebeck_coefficient_by_axis_microvolt_per_K": {"a": {"600 K": null, "900 K": -41}, "c": {"600 K": -761, "900 K": -633}}, "undoped_conductivity_over_relaxation_time_1e18_per_ohm_m_s": {"600 K": 6.6e-05, "900 K": 0.0062}, "undoped_conductivity_over_relaxation_time_by_axis_1e18_per_ohm_m_s": {"a": {"600 K": 6.6e-05, "900 K": 0.0065}, "c": {"600 K": 6.8e-05, "900 K": 0.0057}}, "undoped_carriers_of_each_sign_per_cm3": {"600 K": 1800000000000000.0, "900 K": 2e+17}, "fermi_level_above_the_conduction_band_bottom_eV": {"300 K": [-0.14, -0.08, -0.01, 0.09], "600 K": [-0.32, -0.2, -0.08, 0.07], "900 K": [-0.52, -0.35, -0.17, 0.05]}, "conductivity_mass_in_electron_masses": {"300 K": [1.2, 1.2, 1.2, 1.3], "600 K": [1.3, 1.3, 1.3, 1.4], "900 K": [1.4, 1.4, 1.4, 1.6]}, "seebeck_mass_in_electron_masses": {"300 K": [3.7, 3.7, 3.6, 3.0], "600 K": [2.9, 2.9, 2.9, 2.5], "900 K": [2.4, 2.4, 2.4, 2.1]}, "highest_power_factor_over_relaxation_time_1e10_W_per_m_K2_s": {"300 K": 22, "600 K": 37, "900 K": 44}, "doping_at_that_power_factor_per_cm3": {"300 K": 3e+20, "600 K": 6e+20, "900 K": 7e+20}, "seebeck_coefficient_at_that_power_factor_microvolt_per_K": {"300 K": -164, "600 K": -178, "900 K": -187}, "gap_of_these_bands_eV": 1.23}, "structure": {"cell": {"a": 6.815, "c": 12.387}, "sites": [["Ba", "4a", 0.1768, 0.1768, 0], ["Pt", "8b", 0.0062, 0.25, 0.3749], ["S", "4a", 0.7444, 0.7444, 0], ["S", "8b", 0.165, 0.256, 0.7461]], "relaxed_in": "r²SCAN", "starting_structure": "a measured one from the Crystallography Open Database"}, "ground_state": {"method": "r²SCAN", "program": "dft", "energy_above_hull_meV_per_atom": 0, "magnetic_order": "none"}, "notes_on_the_results": {"notes": ["The undoped crystal's own electrons and holes change the coefficient by 10 μV/K or more up to 10¹⁸ per cm³ at 900 K, and the second set's often at heavier doping and lower temperature too. Those values hang on the gap, and on giving electrons and holes the same relaxation time. r²SCAN usually makes a gap too narrow.", "The bands have a gap of 1.23 eV, against a gap of 1.25 eV without spin–orbit coupling.", "The sums count the calculated bands' states within 1.2 eV of the band edges, with BoltzTraP2's limit on the Fermi function's argument (fd._FD_XMAX) set to 60. For the second set, our script finds the mean squared velocity at each energy in bins of 0.005 meV, on up to eight randomly shifted k-meshes.", "BoltzTraP2 interpolated the bands from 763 k-points that symmetry leaves distinct, and misses further points near the edges by about 1 meV. The crystal's lattice planes lie up to 12.4 Å apart, so each k-point near a band edge was put on a line of 16 across the zone, at right angles to those planes. As a check, the sums were repeated with lines of half as many, and with a Fourier series that is smoother from one line to the next, each time with other random shifts. That changes the given tables of Seebeck coefficients and conductivities by 3% or less, with a coefficient's size taken as at least 86 μV/K and at most 500. Any that it changes by over 5%, or doesn't give, is null, as is an axis's coefficient wherever its conductivity is. So is any mass or power factor that rests on one, or itself changes by over 10%, or whose best doping isn't settled.", "The undoped values hang on the gap, and the coefficient above all on the assumption that electrons and holes have the same relaxation time. At 600 and 900 K the two sets disagree even in its sign, so the bands alone don't settle it. At 600 K they hold only for a perfect crystal, since a real one's defects can outnumber so few carriers. At 300 K so few carriers cross the gap that they aren't given."]}, "run_times": {"this_property": ["r²SCAN+SOC single point with band energies, 4 runs (24 atoms, 16 k-points): from 37 s (bands at 15 k-points) to 3.9 min (bands at 109 k-points) on 16 vCPUs (AMD EPYC), summing to 8.7 min.", "r²SCAN+SOC single point with band energies, 4 runs (24 atoms, 16 k-points): from 4.0 min to 4.6 min (both of those: bands at 142 k-points) on 16 vCPUs (Intel Xeon), summing to 17 min.", "BoltzTraP2, band interpolation and Boltzmann transport, 3 runs (24 atoms, 40 bands): from 28 s to 41 s (both of those: 763 irreducible k-points) on 4 vCPUs (AMD EPYC), summing to 1.8 min.", "Together these used 7.1 vCPU-hours."]}}